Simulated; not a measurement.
{"formula": "K2BaSrI6", "space_group": "R3", "property": "orbital make-up of the electronic states", "method": {"name": "r²SCAN+rVV10, with Löwdin's projections of the states", "program": "our DFT code", "known_error": "In our tests on 61 crystals, our DFT code and VASP agreed within 0.05 eV on a centre and 1 point on a share nine times in ten, but another choice of orbitals often changes a share by 10 to 60% of itself, and typically moves a centre by 0.1 eV, or by 0.3 for an early metal's d and 0.7 for a metal's p."}, "notes": ["Our DFT code projects the states on free atoms' orbitals, made orthogonal by Löwdin's method, and our own script averages over energy, so counts and shares are approximate.", "A shell's centre is the mean energy of the middle 80% of its filled states, over all its element's atoms, and its marks are the means around their 10% and 90% points. Its count includes its share of the bonds, so a formally empty shell has one too.", "Energies are from the valence-band top, and states are counted down to −17 eV. A shell may have gaps between its marks, so its centre is a mean and needn't be a level. Weight in a distant band can pull a mark far out, and the centre too.", "The shares of the highest filled and the lowest empty state are means over any states that are degenerate with them. Those within 0.3 eV can differ, since a flatter band nearby can outweigh that state.", "The rest of the states lies in shells that aren't named, such as most elements' outer s, or in no orbital, as between the atoms. At the lowest empty state it is so large that the named shells are a poor description. Most metals' empty p shells aren't projected on, so their neighbours' counts and shares take in part of that weight.", "The empty d shells of Ba and Sr are projected on for the shares, and not for the counts.", "The d shells of Ba and Sr are wide enough to take in part of the neighbours' states, so their weight in the filled states can be too high.", "These states are calculated without spin–orbit coupling, which would split Ba 5p and I 5p.", "The remaining notes are on the crystal's structure and ground state.", "The gap of a halide in r²SCAN+rVV10 is typically 25 to 35% too narrow, by our tests.", "With spin–orbit coupling a gap in r²SCAN+rVV10 is usually too narrow, so it needn't be nearer the real one than the gap without."], "values": {"filled_shells": {"K 3p": {"electrons_per_atom": 6.0, "centre_eV": -12.32, "lower_mark_eV": -12.4, "upper_mark_eV": -12.2}, "Ba 5p": {"electrons_per_atom": 6.0, "centre_eV": -11.92, "lower_mark_eV": -12.1, "upper_mark_eV": -10.8}, "I 5p": {"electrons_per_atom": 5.8, "centre_eV": -0.72, "lower_mark_eV": -1.4, "upper_mark_eV": -0.2}}, "shares_within_0.3_eV_of_the_valence_band_top_percent": {"I 5p": 97, "Ba 5d": 1, "Sr 4d": 1, "the rest": 1}, "shares_within_0.3_eV_of_the_conduction_band_bottom_percent": {"Ba 5d": 53, "Sr 4d": 14, "I 5p": 3, "the rest": 30}, "shares_of_the_highest_filled_state_percent": {"I 5p": 99, "the rest": 1}, "shares_of_the_lowest_empty_state_percent": {"Ba 5d": 4, "Sr 4d": 1, "the rest": 94}}, "structure": {"cell": {"a": 8.682, "c": 22.49}, "sites": [["K", "3a", 0, 0, 0], ["K", "3a", 0, 0, 0.4958], ["Ba", "3a", 0, 0, 0.2033], ["Sr", "3a", 0, 0, 0.6999], ["I", "9b", 0.0429, 0.3453, 0.7719], ["I", "9b", 0.0468, 0.6795, 0.2735]], "relaxed_in": "r²SCAN+rVV10", "starting_structure": "a calculated one from the Alexandria database"}, "ground_state": {"method": "r²SCAN+rVV10", "program": "our DFT code", "energy_above_hull_meV_per_atom": 57, "magnetic_order": "none"}, "notes_on_the_results": {"notes": ["The highest energy at which K 3p holds most of the states is −12.25 eV, and the next band begins 0.20 eV above that. The highest energy at which Ba 5p holds most of the states is −11.95 eV, and the next band begins 0.90 eV above that."]}, "run_times": {"this_property": ["Our DFT code, r²SCAN+rVV10 single point with density of states, 2 runs (10 atoms, 4×4×4 k-mesh, 8×8×8 k-mesh for the density of states): 88 s to 1.8 min each on 16 vCPUs (Intel Xeon).", "Of these, the runs added for the analysis of the shells (methods run: r²SCAN+rVV10) used 29 vCPU-minutes.", "Of these, the runs added for the analysis of the band edges (methods run: r²SCAN+rVV10) used 23 vCPU-minutes.", "A calculation may also rest on runs that weren't added for it."]}}